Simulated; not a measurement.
{"formula": "AgNpBr5", "space_group": "C2/c", "property": "orbital make-up of the electronic states", "method": {"name": "r²SCAN+U (U = 1 eV on Np), with Löwdin's projections of the states", "program": "dft", "known_error": "We haven't tested it with a U on an f shell, and without a U another choice of orbitals often changes a share by 10 to 60% of itself, and typically moves a centre by 0.1 eV, or by 0.3 for an early metal's d and 0.7 for a metal's p."}, "notes": ["The DFT code projects the states on free atoms' orbitals, made orthogonal by Löwdin's method, and our own script averages over energy, so counts and shares are approximate.", "A shell's centre is the mean energy of the middle 80% of its filled states, over all its element's atoms, and its marks are the means around their 10% and 90% points. Its count includes its share of the bonds, so a formally empty shell has one too.", "Energies are from the valence-band top, and states are counted down to −12 eV, or −17 for Np 6d and Br 4p. A shell may have gaps between its marks, so its centre is a mean and needn't be a level. Weight in a distant band can pull a mark far out, and the centre too.", "The U lowers the filled states of the shell that it acts on and raises the empty ones, so these figures depend on its size.", "In reality the 5f states of Np are much changed by spin–orbit coupling and by correlation, which are left out, so their figures are only a rough guide.", "The shares of the highest filled and the lowest empty state are means over any states that are degenerate with them. Those within 0.3 eV can differ, since a flatter band nearby can outweigh that state.", "The rest of the states lies in shells that aren't named, such as most elements' outer s, or in no orbital, as between the atoms. Most metals' empty p shells aren't projected on, so their neighbours' counts and shares take in part of that weight.", "The d shell of Np is wide enough to take in part of the neighbours' states, so its weight in the filled states can be too high.", "These states are calculated without spin–orbit coupling, which would split Br 4p.", "The remaining notes are on the crystal's structure and ground state.", "The ground state's moments on neptunium are the spins alone, without the orbital moments that spin–orbit coupling brings. The real moments on neptunium, and their order, may be quite different, or they may vanish.", "r²SCAN+U can choose the wrong magnetic order, or give one to a crystal that really has none."], "caution": "The crystal's structure or ground state is in some doubt; see the notes after the results.", "values": {"filled_shells": {"Ag 4d": {"electrons_per_atom": 9.9, "centre_eV": -1.8, "lower_mark_eV": -3.0, "upper_mark_eV": -0.3}, "Np 6d": {"electrons_per_atom": 2.2, "centre_eV": null, "lower_mark_eV": null, "upper_mark_eV": -1.1}, "Np 5f": {"electrons_per_atom": 3.8, "centre_eV": -1.41, "lower_mark_eV": -2.2, "upper_mark_eV": -0.5}, "Br 4p": {"electrons_per_atom": 5.3, "centre_eV": -1.78, "lower_mark_eV": -3.2, "upper_mark_eV": -0.4}}, "shares_within_0.3_eV_of_the_valence_band_top_percent": {"Br 4p": 60, "Ag 4d": 30, "Np 5f": 7, "Np 6d": 1, "the rest": 2}, "shares_within_0.3_eV_of_the_conduction_band_bottom_percent": {"Np 5f": 82, "Br 4p": 15, "Ag 4d": 1, "the rest": 2}, "shares_of_the_highest_filled_state_percent": {"Br 4p": 62, "Ag 4d": 24, "Np 5f": 12, "the rest": 1}, "shares_of_the_lowest_empty_state_percent": {"Np 5f": 85, "Br 4p": 11, "the rest": 3}}, "structure": {"cell": {"a": 10.741, "b": 9.784, "c": 10.943, "beta": 117.79}, "sites": [["Ag", "4e", 0, 0.1155, 0.25], ["Np", "4c", 0.25, 0.25, 0], ["Br", "4e", 0, 0.6883, 0.25], ["Br", "8f", 0.1116, 0.3135, 0.1476], ["Br", "8f", 0.1832, 0.0226, 0.4942]], "relaxed_in": "r²SCAN+U (U = 1 eV on Np)", "starting_structure": "a calculated one from the Alexandria database"}, "ground_state": {"method": "r²SCAN+U", "program": "dft", "energy_above_hull_meV_per_atom": 29, "magnetic_order": "antiferromagnetic"}, "notes_on_the_results": {"notes": ["Part of Np 6d lies far down, among the s bands, which pull its lower mark down to −14.0 eV, and can pull its centre too, which comes out at −4.00 eV, so neither is given as a value.", "The remaining notes are on the crystal's structure and ground state.", "The electrons with a U may settle in several states, and this is the lowest that a search found in this cell."]}, "run_times": {"this_property": ["r²SCAN+U single point with density of states (14 atoms, 4×4×4 k-mesh, 9×9×9 k-mesh for the density of states, spin-polarised): 5.3 min on 16 vCPUs (Intel Xeon)."]}}